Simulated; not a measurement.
{"formula": "Cu2BeSnS4", "space_group": "I-42m", "property": "point defect", "of": {"defect": "Al on Be's site"}, "method": {"name": "HSE06 supercell at one k-point, with the atoms held where r²SCAN left them after a search in PBEsol, and corrected for its size", "program": "VASP 6.6.1, with our DFT code for the band gap and the permittivities, and pydefect 0.10.1 for the correction"}, "notes": ["VASP then ran HSE06 on three of the defect's structures and on the perfect cell, with the atoms held. Those are the states that were stable in r²SCAN or might become so, and the hybrid hasn't tested any other charge. The valence-band top is the perfect cell's highest level, moved by r²SCAN's step from its k-point to the true top, and the gap of 1.2 eV is HSE06's by our DFT code. These values leave out spin–orbit coupling, which hardly changes the ground state's gap.", "Only the nearest neighbours are listed, so longer bonds may be left out.", "A shallow level's depth isn't the hybrid's own, since the model takes its mass and permittivity from the study in r²SCAN.", "The remaining notes are on the crystal's structure and ground state.", "r²SCAN puts Cu's and Ag's filled d levels too high, so such a compound's gap is typically 0.6 to 1.1 eV too narrow, and can close."], "caution": "Some of these results are doubtful; see the notes after them.", "values": {"host_band_gap_eV": 1.16, "stable_charges": [1, 0], "further_charges_may_be_stable": true, "transition_levels": [{"charges": "+1/0", "above_valence_band_eV": 1.13, "below_conduction_band_eV": 0.03, "kind": "shallow donor"}]}, "structure": {"cell": {"a": 5.23, "c": 10.712}, "sites": [["Cu", "4d", 0, 0.5, 0.25], ["Be", "2a", 0, 0, 0], ["Sn", "2b", 0, 0, 0.5], ["S", "8i", 0.2243, 0.2243, 0.1255]], "relaxed_in": "r²SCAN", "starting_structure": "a calculated one, made by putting other elements into a structure from the Materials Project or the Crystallography Open Database and relaxing it with the learned potential PET-OMat"}, "ground_state": {"method": "r²SCAN", "program": "our DFT code", "energy_above_hull_meV_per_atom": 26, "magnetic_order": "none"}, "notes_on_the_results": {"notes": ["Charges from +1 to −1 were calculated, in a supercell of 48 atoms whose images lie 9.9 Å apart. There, at one mean-value k-point, away from Γ, VASP relaxed ten defect structures with PBEsol, and then, with r²SCAN, the best at each charge that the defect held. A relaxation stops, often at its first step in the second functional, once it is predicted to gain under 4 meV more in the first or 8 meV in the second, and that gain is counted. One that runs out of steps may have up to 50 meV left. The size correction (after Kumagai and Oba) uses a static permittivity of 9.6 to 10.8 by axis, from our DFT code's perturbation theory with r²SCAN. That functional gives this crystal a direct gap of only 0.34 eV, so the permittivity is a rough one, from a coarse k-mesh that avoids the points of high symmetry.", "As the Fermi level rises through the gap, the defect's charge goes from +1 to 0. (+1/0) is shallow: no deeper state of its electron was found, and a hydrogen-like model with a calculated band mass of 0.21 free-electron masses binds it by roughly 0.026 eV. No negative state was found to be stable in the gap (though the crossing (+1/−1) lies only 0.25 eV inside the conduction band).", "Counting from the valence-band top, the study from r²SCAN's energies, in the same gap, has (+1/0) shallow, about 0.026 eV from the conduction-band bottom by a hydrogen-like model.", "At a charge of +1, it has 4 S at 2.25 Å, where Be had 4 S at 2.13 Å.", "In HSE06 some of the charge is in a band at a charge of 0, so that state is left out.", "At a charge of −1 the extra electrons spread widely from each of the search's usual starting structures that settled in PBEsol, whose conduction band lies too low. So four distorted starting structures were relaxed again at a k-point where that band lies 0.23 eV higher. None gave a settled structure with those electrons localised in the gap. A DX centre isn't ruled out.", "These further numbers aren't settled. A state at a charge of 0 isn't counted, since some of the charge is in a band. If it is counted, then by HSE06's own states, at +1, 0 and −1, (+1/0) lies 0.22 eV inside the conduction band. The energy of so spread an electron depends on the cell. At its one k-point, the perfect crystal's lowest empty level lies 0.55 eV above the conduction-band bottom, and the electron gains up to 0.15 eV by exchange with itself."], "on_the_method": {"known_error": "Twenty donors' levels were 0.13 eV from measured ones on average, but the eight deeper than 0.1 eV were 0.3 off and the worst 1.2."}}, "run_times": {"this_property": ["Our DFT code, HSE06 single point with band energies (8 atoms, 5×5×5 k-mesh, bands at 1 k-point): 39 s on 16 vCPUs (AMD EPYC).", "Our DFT code, r²SCAN single point with band energies (8 atoms, 147 k-points, bands at 4 k-points): 9 s on 4 vCPUs (AMD EPYC).", "Our DFT code, r²SCAN DFPT permittivity and Born charges with their ground state (8 atoms, 75 k-points): 4.8 min on 4 vCPUs (AMD EPYC).", "Our DFT code, r²SCAN DFPT Γ-point phonons with their ground state (8 atoms, 75 k-points): 15 min on 4 vCPUs (AMD EPYC).", "pydefect, finite-size charge corrections, 12 runs: 2 s each on 4 vCPUs (AMD EPYC), summing to 24 s.", "Its runs, timed or not, include those on the perfect crystal, and the semilocal search for the defect's structures."]}}